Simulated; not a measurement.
{"material": "amorphous La₃₂Nb₂₈Zr₂₈Bi₁₂ oxide", "nominal_atomic_percent": {"Bi": 4.11, "La": 10.96, "Nb": 9.59, "O": 65.75, "Zr": 9.59}, "how_its_cells_were_made": "The learned potential PET-MAD-S 1.6 cooled 6 melts of about 97 atoms (starting temperature 3900 to 4500 K) at 85 to 99 K/ps, with its pressure corrected to DFT's, to 45% of their starting temperature, and then to 300 K in a few ps. VASP, in r²SCAN+rVV10 without spin, then relaxed each glass's atoms and volume at 0 K. Springs kept the hot anions from pairing. So fast a quench leaves more disorder than a real glass has, and the composition may really crystallise or unmix.", "cell": "Number 4 of 6. One cell's values scatter about the glass's.", "atoms_in_the_cell": {"Bi": 4, "La": 11, "Nb": 9, "O": 65, "Zr": 10}, "structure": {"method": "A learned potential's quench, last relaxed in r²SCAN+rVV10 by our DFT code.", "cubic_cell_side_angstrom": 11.277, "positions_angstrom": {"Bi": [[2.15, 8.3, 8.39], [3.4, 5.13, 6.67], [4.77, 10.52, 2.73], [10.58, 0.2, 9.62]], "La": [[1.18, 2.02, 4.95], [2.49, 7.75, 3.65], [5.76, 6.33, 2.85], [7.87, 10.08, 0.93], [4.02, 11.12, 6.97], [8.63, 6.92, 5.99], [0.47, 10.95, 1.79], [3.47, 4.97, 10.89], [9.1, 3.97, 9.86], [7.72, 11.08, 5.14], [9.74, 4.24, 3.24]], "Nb": [[5.2, 8.05, 5.83], [3.78, 0.2, 10.74], [4.47, 2.15, 4.35], [6.94, 3.84, 6.46], [6.8, 3.24, 1.61], [2.13, 4.53, 2.71], [0.67, 3.22, 0.44], [9.85, 8.06, 9.15], [10.48, 7.95, 3.03]], "O": [[6.16, 8.7, 9.74], [6.66, 7.63, 4.74], [8.05, 2.64, 2.86], [6.84, 10.55, 3.05], [9.87, 0.39, 6.09], [0.86, 3.64, 9.76], [9.97, 4.3, 7.73], [0.85, 8.45, 1.87], [5.33, 3.6, 5.54], [1.24, 5.31, 0.79], [8.05, 4.67, 5.22], [10.25, 6.85, 1.35], [9.63, 9.51, 2.62], [9.15, 1.73, 8.96], [1.61, 6.32, 9.52], [5.98, 0.31, 8.18], [0.6, 3.12, 2.62], [5.01, 6.6, 10.45], [4.67, 7.41, 7.56], [2.81, 0.89, 9.2], [1.32, 9.83, 7.02], [6.32, 9.54, 6.67], [7.58, 5.75, 10.19], [1.46, 4.14, 6.92], [10.32, 6.27, 10.0], [10.18, 3.79, 0.68], [0.56, 1.43, 0.11], [7.48, 2.62, 11.26], [3.09, 1.06, 3.86], [8.01, 7.82, 8.21], [8.83, 8.34, 10.75], [4.45, 8.4, 2.21], [3.52, 4.07, 8.66], [5.4, 0.76, 5.23], [5.4, 4.46, 1.29], [5.28, 10.42, 0.59], [2.73, 11.23, 0.94], [7.56, 11.15, 10.12], [4.24, 6.66, 4.86], [9.35, 6.65, 3.77], [7.82, 2.14, 6.25], [0.44, 1.76, 7.44], [6.66, 5.68, 7.2], [0.35, 8.34, 4.51], [0.47, 11.12, 4.16], [3.13, 1.91, 6.54], [6.91, 7.71, 1.25], [5.41, 2.23, 2.75], [9.4, 9.91, 8.52], [3.42, 5.84, 2.33], [0.97, 5.77, 3.49], [2.98, 3.69, 4.22], [0.28, 8.71, 9.82], [1.86, 6.68, 6.93], [3.97, 9.31, 5.17], [9.21, 9.17, 5.5], [6.97, 3.35, 8.43], [2.74, 7.69, 0.09], [3.79, 9.79, 9.86], [10.44, 3.07, 5.15], [7.79, 5.04, 1.84], [5.03, 1.64, 10.64], [2.58, 3.32, 1.09], [10.57, 7.18, 7.55], [9.96, 10.92, 0.28]], "Zr": [[7.23, 9.88, 8.58], [2.11, 2.56, 8.27], [9.82, 2.31, 6.87], [11.04, 10.03, 5.71], [6.74, 1.64, 9.51], [8.37, 6.6, 0.55], [0.75, 7.12, 0.1], [4.59, 8.42, 0.02], [6.33, 6.75, 8.93], [0.41, 5.48, 8.1]]}}, "density": {"method": "The volume that VASP's r²SCAN+rVV10 gave after the learned potential's quench.", "known_error": "It was 4% from the measured density (root mean square) in 45 oxide glasses and dense films.", "g_per_cm3": 5.97}, "thermal_conductivity": {"method": "Calculated by the harmonic theory of Allen and Feldman, in r²SCAN+rVV10 without spin, by our plane-wave PAW DFT code. That relaxed the cell's atoms again at its volume, to 0.003 eV/Å, and found its force constants by perturbation theory, at 500 eV and Γ. They were interpolated to 4×4×4 wavevectors, with the long-ranged forces of the Born charges. A mode's diffusivity sums its couplings to the others by the heat flux, and we gave that sum's delta function a Gaussian's standard deviation of 1 meV, which is four spacings of the lower half of the modes. The modes have Bose–Einstein statistics, and the structure is frozen at every temperature. Anharmonicity, the long free paths of sound waves, any electrons' heat and a film's interfaces are left out.", "known_error": "It usually reads low, and it failed its check on films. For about 55 bulk oxide glasses at room temperature, it gave a median 0.8 of the measured value, and 0.65 to 1.1 for eight in ten. About a quarter of those were measured as diffusivities, which we multiplied by our own heat capacities. For 19 oxide and nitride films the median was 0.8 too, but that range was 0.5 to 1.6, and it predicted the changes between one laboratory's films no better than assuming none. In–Zn and In–Ga–Zn oxides read 0.45 to 0.75, and no oxide of Hf or Zr could be checked. Other temperatures are nearly unchecked, and the cold values can be much lower still, as Si₃N₄'s was at 100 K.", "at_300_k_w_per_m_k": 0.762, "along_x_y_and_z_at_300_k_w_per_m_k": [0.815, 0.732, 0.739], "by_temperature_w_per_m_k": {"100 K": 0.406, "150 K": 0.545, "200 K": 0.644, "250 K": 0.713, "300 K": 0.762, "400 K": 0.822, "500 K": 0.855, "600 K": 0.875}}, "dielectric_response": {"method": "Perturbation theory in r²SCAN+rVV10 by our DFT code, on a shifted 2×2×2 mesh, with the ions' part from the harmonic modes at Γ. One soft mode can dominate that part in a cell.", "known_error": "These weren't themselves checked against measurements. In 356 oxide cells both constants were a median 2% above those of a method in VASP, whose static constant erred by about 25% against measured oxides. That one was 1.6 to 1.8 times too high for five of nine films with much La or Zr, and only 0.4 to 0.6 of the four highest measured constants, those of Nb₂O₅, SrTa₂O₆, LaLuO₃ and a bismuth borate.", "electronic_dielectric_constant": 4.59, "static_dielectric_constant": 24.0, "mean_born_charges_e": {"Bi": 4.07, "La": 4.37, "Nb": 5.6, "O": -2.56, "Zr": 5.13}}, "run_times": ["r²SCAN+rVV10 relaxation, perturbation theory with a field and Allen–Feldman sums in our DFT code (99 atoms): 698 s on 16 vCPUs (AMD EPYC)."]}